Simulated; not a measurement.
{"formula": "ErBi2O4I", "space_group": "P4/mmm", "property": "elastic stiffness", "method": {"name": "r²SCAN, from the stresses under strains of about 1% with the atoms relaxed, at 0 K", "program": "our DFT code", "known_error": "In our tests of r²SCAN on semiconductors and insulators without moments, the bulk modulus was typically 6% from the measured one (167 crystals), and the shear modulus 4%, mostly too high (57)."}, "notes": ["The constants are the independent ones, in Voigt's notation, with x along a and y in the plane of a and b.", "The first three moduli are a polycrystal's, as Hill's means of Reuss's and Voigt's bounds, and they give the sound speeds and the Debye temperature. The hydrostatic bulk modulus is a single crystal's, in the limit of zero pressure. The minimum conductivity is Cahill's estimate of what vibrations alone would carry in the same solid fully disordered, at high temperature, and isn't the crystal's.", "An elastically stable crystal can still have unstable vibrations.", "With 4f held in the core, any softening from those electrons' order or their response to a strain is left out. In our tests on 19 such crystals of trivalent lanthanides, eight of them elements, the bulk modulus was typically 4% from the measured one.", "The values leave out spin–orbit coupling.", "The remaining notes are on the crystal's structure and ground state.", "Er is calculated as trivalent, with its 4f electrons held in the core, so their moment and levels are left out. Its PAW file is pslibrary's, regenerated with an added f projector that was set by agreement with VASP.", "The gap in r²SCAN is typically 20 to 30% too narrow, by our tests.", "With spin–orbit coupling a gap in r²SCAN is usually too narrow, so it needn't be nearer the real one than the gap without.", "The ground state's values with spin–orbit coupling are our DFT code's without it, plus the changes that VASP finds in r²SCAN, since our DFT code can't add it with our PAW files that hold 4f electrons in the core."], "caution": "The crystal's structure or ground state is in some doubt; see the notes after the results.", "structure": {"cell": {"a": 3.889, "c": 9.667}, "sites": [["Er", "1a", 0, 0, 0], ["Bi", "2h", 0.5, 0.5, 0.2532], ["O", "4i", 0, 0.5, 0.1394], ["I", "1b", 0, 0, 0.5]], "relaxed_in": "r²SCAN", "starting_structure": "a measured one from the Crystallography Open Database"}, "values": {"bulk_modulus_GPa": 74.9, "shear_modulus_GPa": 42.9, "young_modulus_GPa": 108, "poisson_ratio": 0.26, "elastically_stable": true, "elastic_constants_GPa": {"C11": 172, "C12": 85.6, "C13": 34.0, "C33": 86.6, "C44": 28.9, "C66": 85.2}, "density_g_per_cm3": 8.82, "hydrostatic_bulk_modulus_GPa": 67.8, "bulk_modulus_bounds_GPa": [67.8, 81.9], "shear_modulus_bounds_GPa": [38.8, 47.0], "universal_anisotropy_index": 1.3, "bulk_over_shear_modulus": 1.74, "young_moduli_along_x_y_z_GPa": [125, 125, 77.6], "linear_compressibilities_along_x_y_z_per_TPa": [2.63, 2.63, 9.48], "longitudinal_sound_speed_km_per_s": 3.87, "transverse_sound_speed_km_per_s": 2.21, "mean_sound_speed_km_per_s": 2.45, "debye_temperature_K": 277, "minimum_lattice_thermal_conductivity_W_per_m_K": 0.66}, "ground_state": {"method": "r²SCAN", "program": "our DFT code", "energy_above_hull_meV_per_atom": 0, "magnetic_order_without_4f_moments": "none"}, "notes_on_the_results": {"notes": ["The remaining notes are on the crystal's structure and ground state.", "The ground state's band edges weren't searched for again with spin–orbit coupling, so its gap with that may be too wide."]}, "run_times": {"this_property": ["Our DFT code, r²SCAN relaxation in a fixed cell for the elastic constants, 2 runs (8 atoms, 128 k-points, 5 steps): 12 s each on 16 vCPUs (AMD EPYC).", "Our DFT code, r²SCAN relaxation in a fixed cell for the elastic constants, 3 runs (8 atoms, 128 k-points): from 11 s (1 step) to 23 s (4 steps) on 4 vCPUs (AMD EPYC), summing to 55 s.", "Together these used 10 vCPU-minutes."]}}